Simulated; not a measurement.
{"fragment": "CH3C(CH)CHC(CH3)CH2O", "formula": "C7H10O", "face": "Ru(0001)", "about": "Part of a network of reactions for the thermal atomic layer deposition of Ru on itself. The slab was cut from the crystal at rev-vdW-DF2's lattice (a = 2.711, c = 4.276 Å), and is 6.4 Å thick, with its lowest 50% of atoms held. In rev-vdW-DF2's tests of this slab with Cl, CO and an adatom, a finer k-mesh than the energies' moved an energy of adsorption by up to 0.01 eV (0.5%), a wider cell (where the site was the same) by 0.01 eV (0.6%), and more held layers by 0.07 eV (3.3%), where the percentages are of those energies' mean size.", "method": "Plane-wave PAW DFT. rev-vdW-DF2 made the structures and vibrations, from starts that learned potentials proposed, and r²SCAN+rVV10, optB88-vdW and RPBE are single points on those structures. optB88-vdW is close kin to rev-vdW-DF2, so their agreement shows little, and RPBE has no dispersion, so it binds large fragments too weakly. A star marks what is adsorbed. Each fragment is alone in its cell on a clean face, where a film that grows is crowded and rough. Energies are electronic, with no zero-point energy unless they say so. The slab is Ru64, with its lowest 32 atoms held, in a cell of 1.02 nm² by 25 Å, with a dipole correction. Its k-mesh is 2×2 shifted for structures and 3×3 shifted for energies, which are extrapolated from a Gaussian smearing of 0.2 eV. Each energy had a search for lower electronic states. rev-vdW-DF2's also tested for a magnet, and the other methods have spin only where it found one. Free molecules and solids were relaxed in rev-vdW-DF2 too, in cells and meshes of their own, and each method has one cutoff for them and the slab. Atoms count as bonded within 1.22 times the sum of their covalent radii plus 0.1 Å, and hollows of different stacking aren't told apart. Wavenumbers are with the slab held still, so by the reduced mass the stretch of a bond to one of its atoms is too low, by up to about half where that atom is much the lighter.", "search": "The learned potential PET-MAD relaxed 112 starts, which were made by docking it at random sites. It then tried 96 changes to the lowest. Another learned potential relaxed 144 more starts. DFT relaxed 4 of the proposed structures.", "known_errors": ["Against 9 binding energies of H, O and small molecules on Ru, Rh and Ir, derived from measurements, the mean absolute error was 0.33 eV (29% of the mean size) in rev-vdW-DF2, 0.49 (43%) in r²SCAN+rVV10, 0.33 (29%) in optB88-vdW and 0.29 (25%) in RPBE. In rev-vdW-DF2, all of them were too strong. RPBE's error is mostly that of NH₃ and two alkanes, which it binds too weakly or not at all. In rev-vdW-DF2, 7 differences between them of over 0.2 eV (0.61 on average) were 25% off, and 100% had the right sign. So rev-vdW-DF2 missed our pass mark (0.2 eV and 25%, with differences under 50% off and 85% right in sign). Trends between faces are barely tested. No measured case had a halogen, a precursor or a large ligand, or was on Mo or a compound.", "A random 75 early fragments were searched again, about three times as hard and from another seed. In rev-vdW-DF2 that found a state over 0.1 eV lower (3% of a mean formation energy) in 6 of them, by at most 0.8 eV. The larger ones among them had had about 50 to 65 starts on PET-MAD, where later ones have 112."], "first_starts_that_became_something_else_on_PET-MAD": {"CH3C(CH)CHC(CH3)CHO* + H*": 17, "cyclo[C(CH3)(CHC(CH)(CH3))CH2O]*": 7, "CH3C(CH)CHC(CH3)CO* + 2 H*": 3, "cyclo[C(CH3)CH2OCHC(CH3)CH]*": 1, "others": 2}, "formation_energy_eV": {"reaction": "7 CH4(g) + H2O(g) → CH3C(CH)CHC(CH3)CH2O* + 10 H2(g)", "rev-vdW-DF2": 4.54, "r²SCAN+rVV10": 4.99, "optB88-vdW": 4.62, "RPBE": 7.8, "range": "3.26 eV, 59% of their mean size (0.45 eV without RPBE)", "signs": "agree"}, "in_rev-vdW-DF2": {"bonded": "C to 3 Ru; H to 1 Ru; C to 1 Ru (×3); O to 2 Ru", "bonds_to_the_slab_Å": {"C1–Ru(s)": [2.06, 2.14, 2.2], "H2–Ru(s)": [1.96], "C3–Ru(s)": [2.18], "C8–Ru(s)": [2.33], "C10–Ru(s)": [2.2], "O18–Ru(s)": [2.1, 2.1]}, "own_bonds_Å": {"C1–H2": 1.16, "C1–C3": 1.44, "C3–C4": 1.51, "C3–C8": 1.47, "C8–C10": 1.44, "C10–C11": 1.52, "C10–C15": 1.53, "C15–O18": 1.43}, "bader_charge_e": -1.06, "bader_charges_e": {"C1": -0.41, "C3": -0.07, "C4": 0.03, "C8": -0.13, "C10": -0.09, "C11": 0.02, "C15": 0.49, "O18": -0.98}, "work_function_eV": {"clean": 5.3, "with_it": 4.2}, "d_band_centre_of_the_bonded_atoms_when_clean_eV": -1.46, "largest_move_of_a_slab_atom_Å": 0.17, "wavenumbers_cm-1": "82 113 135 169 184 217 244 280 293 318 329 367 388 416 441 483 523 571 604 730 792 857 881 931 943 954 994 1004 1011 1098 1112 1205 1225 1258 1294 1314 1345 1350 1384 1400 1416 1421 1426 1427 2324 2869 2888 2905 2923 2926 2949 2956 2970 2997", "poses_and_their_eV_above_it_on_the_structures_mesh": [["C to 3 Ru; H to 1 Ru; C to 1 Ru (×3); O to 2 Ru", 0.0], ["C to 3 Ru; C to 1 Ru (×3); O to 1 Ru", 0.3], ["C to 3 Ru (×2); C to 1 Ru (×2); H to 1 Ru; O to 2 Ru", 0.31], ["C to 3 Ru (×2); C to 1 Ru (×2); H to 1 Ru; O to 1 Ru", 0.45]], "structure_Å": "C1 0.00 0.00 1.45; H2 -0.97 -0.46 1.90; C3 1.18 -0.44 2.15; C4 1.13 -1.56 3.16; H5 2.07 -2.14 3.15; H6 1.00 -1.15 4.18; H7 0.30 -2.25 2.95; C8 2.41 0.37 2.12; H9 3.31 -0.20 2.42; C10 2.50 1.80 2.29; C11 3.76 2.31 2.97; H12 4.65 1.72 2.68; H13 3.95 3.37 2.72; H14 3.66 2.24 4.07; C15 1.25 2.56 2.74; H16 1.55 3.48 3.27; H17 0.65 1.93 3.43; O18 0.38 2.97 1.68; Ru(s) -0.07 1.59 0.15; Ru(s) 1.32 -0.88 0.02; Ru(s) -1.44 -0.85 0.03; Ru(s) 2.69 1.53 0.12; Ru(s) 1.26 3.85 0.00"}, "run_times": ["a search for a fragment's poses with the learned potential PET-MAD (82 atoms): 462 s on 16 vCPUs (AMD EPYC).", "relaxations with a learned potential, and not DFT (82 atoms): 36 s on one shared H100.", "rev-vdW-DF2 relaxation of a slab, 5 runs (64 to 82 atoms): 29 to 148 s each on 16 vCPUs (AMD EPYC).", "rev-vdW-DF2 single point on a slab, with a search for lower electronic states, 3 runs (64 to 82 atoms): 18 to 337 s each on 16 vCPUs (AMD EPYC).", "r²SCAN+rVV10 single point on a slab, with a search for lower electronic states, 2 runs (64 to 82 atoms): 115 to 140 s each on 16 vCPUs (AMD EPYC).", "optB88-vdW single point on a slab, with a search for lower electronic states, 2 runs (64 to 82 atoms): 35 to 50 s each on 16 vCPUs (AMD EPYC).", "RPBE single point on a slab, with a search for lower electronic states, 2 runs (64 to 82 atoms): 31 to 42 s each on 16 vCPUs (AMD EPYC).", "rev-vdW-DF2 force constants of an adsorbate by finite differences in the DFT code, 3 runs (82 atoms): 478 to 573 s each on 16 vCPUs (AMD EPYC)."]}